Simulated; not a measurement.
{"formula": "Sr2TiIrO6", "space_group": "C2/m", "property": "band gap", "method": {"name": "HSE06, without phonons or spin–orbit coupling", "program": "dft", "known_error": "In our tests HSE06 and r²SCAN disagreed on which magnets are half-metals, as on Co₂MnSi and Co₂FeSi, and we have no test of one spin's gap against measurement."}, "notes": ["HSE06 exaggerates a metal's splitting of the spins, and can make a half-metal of one that really has no such gap, or no moments.", "The calculation keeps the crystal's symmetry, so it could miss a gap that needs orbitals or charges to order, or atoms to pair.", "Spin–orbit coupling, which is left out, can open a gap in a partly filled 4d or 5d shell.", "An atomic sphere holds only a third to three quarters of a 4d or 5d ion's spin.", "The remaining notes are on the crystal's structure and ground state.", "Without a U, r²SCAN can turn an insulating oxide or halide with moments into a metal.", "r²SCAN can give a metal moments that are too large, or that the real one lacks, and can choose the wrong order."], "caution": "Some of these results are doubtful; see the notes after them.", "structure": {"cell": {"a": 9.602, "b": 5.538, "c": 5.563, "beta": 125.4}, "sites": [["Sr", "4i", 0.2498, 0, 0.7505], ["Ti", "2a", 0, 0, 0], ["Ir", "2d", 0, 0.5, 0.5], ["O", "4i", 0.2474, 0, 0.2802], ["O", "8j", 0.0167, 0.2477, 0.7695]], "relaxed_in": "r²SCAN", "starting_structure": "a calculated one, made by putting other elements into a structure from the Materials Project or the Crystallography Open Database and relaxing it with the learned potential PET-OMat"}, "values": {"band_gap_eV": 0.0, "gap_of_one_spin_eV": 2.84, "sizes_of_the_largest_moments_within_atomic_spheres_μB": {"Ir": 0.49}}, "ground_state": {"method": "r²SCAN", "program": "dft", "energy_above_hull_meV_per_atom": 0, "band_gap_eV": 0.0, "band_gap_with_spin_orbit_eV": 0.0, "magnetic_order": "ferromagnetic"}, "notes_on_the_results": {"notes": ["It is a half-metal in HSE06: the majority spin has a gap of 2.84 eV, with the Fermi level about 0.3 eV above the gap's lower edge.", "HSE06's state is the lower of two that were found with the d or f orbitals filled differently, by 24 meV per atom.", "In r²SCAN it is a half-metal too.", "The remaining notes are on the crystal's structure and ground state.", "The crystal's relaxation began in space group P-1 with 10 atoms in the primitive cell, and ended within 0.03 Å of the higher symmetry of space group C2/m.", "The moments vanish in a run with spin–orbit coupling, so the magnetic order that is given may exist only without it."]}, "run_times": {"this_property": ["HSE06 single point with band energies, 2 runs (10 atoms, 5×5×5 k-mesh, bands at 11 k-points, spin-polarised): 8.5 to 19 min each on 16 vCPUs (AMD EPYC).", "PBEsol+U single point, 3 runs (10 atoms, 3×3×3 k-mesh, spin-polarised): 7 to 9 s each on 4 vCPUs (AMD EPYC), summing to 24 s.", "PBEsol+U search for the lowest filling of the orbitals (10 atoms, 3×3×3 k-mesh, spin-polarised, light settings): 18 s on 4 vCPUs (AMD EPYC).", "PBEsol+U single point (10 atoms, 3×3×3 k-mesh, spin-polarised): 31 s on 4 vCPUs (AMD EPYC).", "Together these used 7.3 vCPU-hours."]}}